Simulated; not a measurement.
{"formula": "CaNi4Ga4", "space_group": "P4_2/nmc", "property": "electric field gradients and quadrupole couplings", "method": {"name": "r²SCAN", "program": "our DFT code", "known_error": "In our tests on 74 crystals, 83 quadrupole couplings of various elements lay typically 10% from the measured ones, and within 25% four times in five, though small ones can be far off."}, "notes": ["The gradients are for atoms at rest. Vzz is the tensor's principal value of largest size. A coupling is the size of eQVzz/h, for the isotope's tabulated quadrupole moment Q (Stone, IAEA, INDC(NDS)-0833, 2021).", "The gradient at Ni is less sure than the known error says. In our repeats of gradients over 0.3 × 10²¹ V/m² that passed our other checks, our DFT code's and VASP's sizes differed by over a quarter at 17 of 48 sites of Ni and 12 of 44 of Ir, against 4% of all others."], "caution": "Some of these results are doubtful; see the notes after them.", "structure": {"origin_choice": 2, "cell": {"a": 5.602, "c": 8.396}, "sites": [["Ca", "2a", 0.75, 0.25, 0.75], ["Ni", "8g", 0.25, 0.0273, 0.6568], ["Ga", "8g", 0.25, 0.0304, 0.9447]], "relaxed_in": "r²SCAN", "starting_structure": "a calculated one from the Alexandria database"}, "values": {"sites": {"Ca": {"Vzz_1e21_V_per_m2": 2.03, "asymmetry": 0.0, "isotope": "43Ca", "quadrupole_coupling_size_MHz": 2.01, "highest_NQR_line_MHz": 0.43}, "Ni": {"Vzz_1e21_V_per_m2": -1.17, "asymmetry": 0.04, "isotope": "61Ni", "quadrupole_coupling_size_MHz": 4.6, "highest_NQR_line_MHz": 2.3}, "Ga": {"Vzz_1e21_V_per_m2": -8.57, "asymmetry": 0.4, "Vzz_axis": "at 47° to its shortest bond (to Ni)", "isotope": "69Ga", "quadrupole_coupling_size_MHz": 35.4, "highest_NQR_line_MHz": 18.2}}}, "ground_state": {"method": "r²SCAN", "program": "our DFT code", "energy_above_hull_meV_per_atom": 84, "magnetic_order": "none"}, "notes_on_the_results": {"notes": ["By Löwdin's projections, Ga's p orbital along the axis of Vzz holds 0.92 electrons, and the two across it 0.77 each on average. These counts move charge from anions to cations, so they compare only between sites with like neighbours, and to about 0.03 electron. In our tests an imbalance of under 0.2 electron followed the gradient poorly.", "At Ca and Ni, a coarser mesh of k-points may change the gradient by up to a quarter, or by 0.04 × 10²¹ V/m² where it is small."]}, "run_times": {"this_property": ["Our DFT code, r²SCAN single point with electric field gradients, 2 runs (18 atoms): 25 s (384 k-points) and 29 s (720 k-points) on 16 vCPUs (Intel Xeon).", "Our DFT code, r²SCAN single point (18 atoms, 384 k-points): 10 s on 16 vCPUs (AMD EPYC).", "Together these used 17 vCPU-minutes."]}}